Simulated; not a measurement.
{"formula": "LaMg3As3", "space_group": "Pnma", "property": "orbital make-up of the electronic states", "method": {"name": "r²SCAN, with Löwdin's projections of the states", "program": "our DFT code", "known_error": "In our tests on 61 crystals, our DFT code and VASP agreed within 0.05 eV on a centre and 1 point on a share nine times in ten, but another choice of orbitals often changes a share by 10 to 60% of itself, and typically moves a centre by 0.1 eV, or by 0.3 for an early metal's d and 0.7 for a metal's p."}, "notes": ["Our DFT code projects the states on free atoms' orbitals, made orthogonal by Löwdin's method, and our own script averages over energy, so counts and shares are approximate.", "A shell's centre is the mean energy of the middle 80% of its filled states, over all its element's atoms, and its marks are the means around their 10% and 90% points. Its count includes its share of the bonds, so a formally empty shell has one too.", "Energies are from the valence-band top, and states are counted down to −12 eV, or −17 for La 5d, As 4s and As 4p. A shell may have gaps between its marks, so its centre is a mean and needn't be a level. Weight in a distant band can pull a mark far out, and the centre too.", "The shares of the highest filled and the lowest empty state are means over any states that are degenerate with them. Those within 0.3 eV can differ, since a flatter band nearby can outweigh that state.", "The rest of the states lies in shells that aren't named, such as most elements' outer s, or in no orbital, as between the atoms. Most metals' empty p shells aren't projected on, so their neighbours' counts and shares take in part of that weight.", "The d shell of La is wide enough to take in part of the neighbours' states, so its weight in the filled states can be too high.", "The f shell of La is empty in the free atom, so its count is mixed in from other states, and its weight in the filled states depends much on the projection.", "r²SCAN puts the empty f levels of La too low, so their share of the lowest empty states can be too high."], "caution": "The crystal's structure or ground state is in some doubt; see the notes after the results.", "structure": {"cell": {"a": 12.878, "b": 4.254, "c": 12.316}, "sites": [["La", "4c", 0.1514, 0.25, 0.067], ["Mg", "4c", 0.0668, 0.25, 0.7654], ["Mg", "4c", 0.218, 0.25, 0.3512], ["Mg", "4c", 0.4309, 0.25, 0.9539], ["As", "4c", 0.1414, 0.25, 0.5567], ["As", "4c", 0.3582, 0.25, 0.7548], ["As", "4c", 0.4137, 0.25, 0.3952]], "relaxed_in": "r²SCAN", "starting_structure": "a guess, made by putting other elements into another crystal's structure, and relaxing or resizing it with learned potentials"}, "values": {"filled_shells": {"La 5d": {"electrons_per_atom": 1.8, "centre_eV": null, "lower_mark_eV": null, "upper_mark_eV": -1.0}, "La 4f": {"electrons_per_atom": 0.2, "centre_eV": -1.24, "lower_mark_eV": -3.9, "upper_mark_eV": -0.4}, "As 4s": {"electrons_per_atom": 1.7, "centre_eV": -10.12, "lower_mark_eV": -10.6, "upper_mark_eV": -8.3}, "As 4p": {"electrons_per_atom": 4.6, "centre_eV": -1.99, "lower_mark_eV": -3.8, "upper_mark_eV": -0.7}}, "shares_within_0.3_eV_of_the_valence_band_top_percent": {"As 4p": 87, "La 4f": 5, "La 5d": 4, "As 4s": 1, "the rest": 4}, "shares_within_0.3_eV_of_the_conduction_band_bottom_percent": {"La 5d": 66, "As 4p": 8, "La 4f": 3, "As 4s": 1, "the rest": 22}, "shares_of_the_highest_filled_state_percent": {"As 4p": 84, "La 5d": 7, "La 4f": 5, "the rest": 4}, "shares_of_the_lowest_empty_state_percent": {"La 5d": 67, "As 4p": 6, "As 4s": 1, "La 4f": 1, "the rest": 25}}, "ground_state": {"method": "r²SCAN", "program": "our DFT code", "energy_above_hull_meV_per_atom": 41, "magnetic_order": "none"}, "notes_on_the_results": {"notes": ["Part of La 5d lies far down, among the s bands, which pull its lower mark down to −9.1 eV, and can pull its centre too, which comes out at −2.81 eV, so neither is given as a value.", "The remaining notes are on the crystal's structure and ground state.", "Another structure of this formula, one from Alexandria in space group R-3, lies 14 meV per atom below the crystal.", "At its size, the gap in r²SCAN is typically 20 to 40% too narrow, by our tests, and can be under half the real one."]}, "run_times": {"this_property": ["Our DFT code, r²SCAN single point with density of states (28 atoms, 63 k-points, 325-point k-mesh for the density of states): 2.1 min on 16 vCPUs (Intel Xeon)."]}}